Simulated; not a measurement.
{"formula": "K2NaIBr6", "space_group": "P-1", "property": "Bader charges", "method": {"name": "r²SCAN+rVV10, with Bader's analysis of the density", "program": "our DFT code", "known_error": "In our tests on over 100 crystals, our DFT code's and VASP's mean charges of an element differed by 0.01 e in the median, and by about 0.3 e at most, in perchlorates, where our DFT code's match a calculation with all the electrons."}, "notes": ["Sites are numbered by element in the order of the structure's list, and are given only where an element's atoms differ by 0.05 e or more.", "A Bader charge is not an oxidation state: in a salt it's usually smaller, and in an alloy it also counts how the atoms share the space.", "Our own script averages the atoms' charges, and gives any maximum of the density on a bond between two like atoms of a non-metal or metalloid to those atoms.", "The values leave out spin–orbit coupling.", "The remaining notes are on the crystal's structure and ground state.", "The gap of a halide in r²SCAN+rVV10 is typically 25 to 35% too narrow, by our tests.", "With spin–orbit coupling a gap in r²SCAN+rVV10 is usually too narrow, so it needn't be nearer the real one than the gap without."], "caution": "The crystal's structure or ground state is in some doubt; see the notes after the results.", "values": {"mean_charges_e": {"K": 0.86, "Na": 0.88, "I": 0.75, "Br": -0.56}, "charges_of_unlike_sites_e": {"Br1": -0.77, "Br2": -0.45, "Br3": -0.45}, "mean_basin_volumes_Å3": {"K": 22.7, "Na": 10.2, "I": 31.3, "Br": 39.6}}, "structure": {"cell": {"a": 5.987, "b": 7.105, "c": 9.647, "alpha": 107.16, "beta": 123.92, "gamma": 81.73}, "sites": [["K", "2i", 0.2127, 0.7409, 0.4505], ["Na", "1a", 0, 0, 0], ["I", "1e", 0.5, 0.5, 0], ["Br", "2i", 0.1295, 0.2026, 0.3632], ["Br", "2i", 0.3146, 0.3909, 0.1693], ["Br", "2i", 0.5489, 0.8761, 0.1764]], "relaxed_in": "r²SCAN+rVV10", "starting_structure": "a calculated one from the Alexandria database"}, "ground_state": {"method": "r²SCAN+rVV10", "program": "our DFT code", "energy_above_hull_meV_per_atom": 66, "magnetic_order": "none"}, "notes_on_the_results": {"notes": ["The remaining notes are on the crystal's structure and ground state.", "The crystal's relaxation moved far from the starting structure."]}, "run_times": {"this_property": ["Our DFT code, r²SCAN+rVV10 single point with Bader charges (10 atoms, 144 k-points): 16 s on 16 vCPUs (Intel Xeon)."]}}